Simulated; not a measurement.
{"formula": "Sc5NCl8", "space_group": "C2/m", "property": "magnetic ground state among collinear orders", "method": {"name": "r²SCAN", "program": "dft", "known_error": "On oxides and halides that come out as metals without a U in our tests, it told rightly whether a magnet has a net moment or is an antiferromagnet in 25 of 44, and gave moments to 32 of 38 that have no magnetic order. Its competing phases and elements may have used one too. Put on one zero, their energies agreed within 0.13 meV per atom in nine of ten, but about one magnetic run in fifty ended in another state."}, "notes": ["The moments are spins alone, and a site's is that within a sphere whose radius is about 0.4 of its atom's shortest bond.", "A label such as Sc1 counts that element's sites, in the structure's order.", "The polarisation is averaged over about 0.1 eV.", "Without a U, r²SCAN can turn an insulating oxide or halide with moments into a metal.", "r²SCAN can give a metal moments that are too large, or that the real one lacks, and can choose the wrong order."], "caution": "Some of these results are doubtful; see the notes after them.", "structure": {"cell": {"a": 17.919, "b": 3.509, "c": 12.024, "beta": 130.04}, "sites": [["Sc", "2a", 0, 0, 0], ["Sc", "4i", 0.1572, 0, 0.6682], ["Sc", "4i", 0.4897, 0, 0.6114], ["N", "2c", 0, 0, 0.5], ["Cl", "4i", 0.0258, 0, 0.2354], ["Cl", "4i", 0.303, 0, 0.4394], ["Cl", "4i", 0.3287, 0, 0.1662], ["Cl", "4i", 0.3679, 0, 0.8929]], "relaxed_in": "r²SCAN", "starting_structure": "a calculated one from the Materials Project"}, "values": {"magnetic_order": "ferromagnetic", "kind_of_order_is_decided_in_this_method": true, "net_moment_μB_per_formula_unit": 0.22, "magnetisation_T": 0.009, "site_moments_μB": {"Sc1": 0.29, "Sc2": -0.04}, "spin_polarisation_at_fermi_level_percent": 20, "list_of_orders": [{"order": "parallel spins", "energy_meV_per_magnetic_atom": 0}, {"order": "parallel spins (no moment on Sc)", "energy_meV_per_magnetic_atom": 10.6}, {"order": "no moments", "energy_meV_per_magnetic_atom": 15.3}]}, "ground_state": {"method": "r²SCAN", "program": "dft", "energy_above_hull_meV_per_atom": 1}, "notes_on_the_results": {"notes": ["By their coarse meshes of k-points, the list's energies can be several meV off.", "This is the lowest state found from seven collinear starts. The list's distances and energies, per magnetic atom, are from rougher runs with fewer k-points, on the structure relaxed from parallel spins. With the two compared states relaxed and with the full k-points, the best other state lies 11.5 meV per magnetic atom higher. The atoms that count as magnetic here are 1/5 of the Sc."]}}